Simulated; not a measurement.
{"material": "amorphous SiO₂/largely crystalline HfO₂ with an oxide layer of 50% In and 50% Zr", "family": "dipole layers between amorphous silica and largely crystalline hafnia", "design": {"dopant": "Zr", "codopant": "In", "share": 50}, "added_cations_1e14_per_cm2": {"In": 3.63, "Zr": 3.63}, "method": "Learned potentials made this structure. NEP89 quenched the two films, and PET-MAD relaxed them, and then, with every mass set to 25 u, melted the middle of the stack at 5000 K, held it at 3200 K for 4.5 ps, cooled it to 1400 K in 9 ps and then to 100 K, and relaxed it. r²SCAN at 500 eV (PAW, Γ point, dipole correction) then relaxed it for up to 12 steps, towards 0.12 eV/Å. Atoms tagged 0 stayed where the potentials put them, and those tagged 2 moved as one body. The undoped stacks' and crystalline oxides' values were calculated beforehand in the DFT code, with the same PAW files. A threshold shift is the vacuum step of a blank, which is the same stack with a layer of HfO₂, less this stack's.", "check_against_measurements": "This method missed its check: for six elements, differences between mean shifts were 0.32 V off, where 0.25 was allowed and predicting no change gives 0.44. That supports a large change's direction, and not its size. The other quantities are unchecked. No measured shift was compared for In. No measured shift was compared for Zr.", "limits": "There is no silicon channel, gate metal or fixed charge, and the layer was put at the interface by hand. The potentials have no explicit long-range electrostatics. PET-MAD's energies favour large dipoles more than r²SCAN's do, so it probably exaggerates differences between layers. The slab's free faces can set its gap. The melt's height is fixed by an assumed volume for each oxide, which the added thickness mostly repeats.", "note": "This is one small glass. Its step scatters from glass to glass by 0.6 to 1.2 V, depending on the layer, so only the mean of many is a prediction. A state's shares are as the DFT code divides it among the atoms, and another division would give other shares.", "zero_of_the_shifts": "The blank only adds HfO₂ to HfO₂, which should shift nothing, yet its vacuum step lies 0.26 ± 0.05 V from that of the stack with no layer, for an unknown cause. So the zero of these shifts is unsure by about that much, and those from the blank were mostly more negative than the measured ones. This layer's mean shift is negative from the blank and positive from the stack with no layer, so the calculation doesn't show which way it moves a threshold.", "threshold_shift_of_all_cells_V": {"mean": -0.121, "standard_error": 0.066, "cells": 128, "mean_from_the_stack_with_no_layer": 0.144}, "r2SCAN": {"vacuum_step_hafnia_less_silica_eV": -0.852, "slab_gap_eV": 3.25, "highest_filled_state_shares": {"O": 0.95, "Si": 0.0, "Hf": 0.05, "In": 0.0, "Zr": 0.0}, "lowest_empty_state_shares": {"O": 0.55, "Si": 0.02, "Hf": 0.06, "In": 0.31, "Zr": 0.06}, "threshold_shift_V": -0.788, "largest_force_left_eV_per_angstrom": 0.107, "dopants": {"In": {"effective_coordination_number": 4.08, "oxygen_bond_angstrom": 2.076, "share_of_its_oxygens_on_Si": 0.27, "share_of_its_oxygens_on_Hf": 0.67}, "Zr": {"effective_coordination_number": 5.02, "oxygen_bond_angstrom": 2.073, "share_of_its_oxygens_on_Si": 0.35, "share_of_its_oxygens_on_Hf": 0.65}}, "Si_O_Si_bridges": 42, "oxygens_on_one_Si": 12, "O_O_bonds": 0}, "HSE06_on_that_structure": {"vacuum_step_hafnia_less_silica_eV": -0.931, "slab_gap_eV": 4.345}, "structure_from_the_learned_potentials": {"cell_angstrom": [10.5, 10.5, 29.0], "elements": "O O Si O Si O Si O O O O Si O Si O O Si O O O O O O Si O O O O Si O O O Si Si Si O O Si O O Si O Si O O Si Si O O Si O Si Si O Si Si O O O O O O O O O O O Si O O Si Si O O Hf Hf O O O Hf Hf O O O O Hf Hf O Hf O Hf Hf O O O O O O O Hf Hf O O O O O O O O O Hf Hf O O O Hf Hf O O Hf O Hf O O O O Hf O Hf Hf O Hf Hf O O O O O Hf O Hf O O O In O In O Zr Zr O Zr O Zr O O O In O O O O O In O O", "tags": "0000110011101101010100000011000010000101101100111010111101000110010010101112212211121221222121112122111121111221121212222122211122211222121212211111111111111111111111", "positions_angstrom": [[2.664, 7.051, 7.408], [5.564, 3.476, 7.879], [6.219, 0.589, 6.909], [2.446, 10.055, 8.819], [5.22, 1.086, 12.206], [8.284, 0.437, 10.423], [6.163, 3.412, 6.378], [1.375, 8.033, 5.375], [9.385, 7.231, 14.011], [6.988, 6.869, 10.019], [0.285, 6.877, 11.969], [8.824, 4.387, 7.197], [5.482, 7.89, 11.828], [7.715, 3.7, 16.125], [7.292, 1.156, 8.021], [1.59, 5.425, 10.299], [5.41, 6.345, 5.885], [4.328, 7.286, 9.625], [6.736, 7.254, 5.576], [0.203, 10.208, 10.131], [0.376, 8.959, 7.626], [8.032, 5.595, 7.876], [9.531, 3.603, 8.437], [0.558, 3.048, 8.459], [3.46, 4.846, 8.457], [6.916, 9.828, 6.174], [6.398, 0.508, 13.284], [7.506, 8.911, 14.806], [0.179, 8.973, 6.028], [4.008, 6.889, 5.191], [3.392, 2.081, 8.479], [5.607, 4.732, 5.561], [2.262, 3.984, 10.674], [7.649, 8.38, 6.367], [3.836, 6.4, 8.335], [9.908, 4.815, 6.056], [5.872, 1.86, 5.912], [9.584, 10.498, 11.276], [5.21, 6.528, 7.484], [1.385, 7.93, 9.813], [3.139, 3.004, 13.355], [7.77, 8.082, 7.977], [5.735, 7.908, 10.246], [9.637, 6.654, 9.593], [9.162, 8.438, 5.729], [3.307, 0.58, 7.857], [8.158, 6.813, 8.914], [9.964, 1.074, 12.428], [2.258, 3.818, 12.274], [0.934, 4.253, 5.95], [3.991, 0.019, 12.325], [4.21, 3.451, 8.743], [6.882, 0.428, 9.648], [6.326, 7.064, 16.51], [1.047, 9.315, 9.066], [10.222, 8.078, 12.909], [0.987, 2.714, 5.329], [3.85, 3.594, 10.366], [1.383, 4.032, 7.48], [1.86, 5.415, 5.317], [4.829, 0.07, 7.605], [1.228, 2.959, 9.923], [6.201, 9.416, 9.706], [2.594, 0.757, 6.402], [7.766, 3.491, 6.397], [5.024, 1.772, 18.282], [0.278, 0.039, 5.522], [2.464, 6.873, 5.788], [4.927, 10.484, 20.194], [0.528, 1.597, 7.71], [0.569, 6.677, 10.395], [1.073, 1.298, 6.181], [4.583, 2.446, 12.834], [4.905, 3.521, 20.206], [7.664, 0.464, 15.106], [2.418, 8.714, 23.388], [0.948, 8.717, 21.995], [10.074, 3.922, 13.289], [8.919, 8.725, 21.788], [2.42, 1.712, 23.388], [9.1, 8.794, 19.492], [0.222, 1.662, 18.108], [0.076, 5.158, 18.27], [1.273, 10.465, 23.809], [9.246, 9.086, 12.065], [2.42, 5.21, 23.386], [10.336, 3.463, 22.272], [0.071, 6.763, 16.149], [7.673, 5.215, 23.372], [3.718, 6.963, 23.758], [5.082, 6.964, 22.282], [3.56, 1.667, 19.644], [3.716, 10.463, 23.763], [9.992, 6.998, 20.126], [9.899, 3.448, 20.116], [4.857, 5.097, 18.162], [8.919, 1.714, 21.79], [5.038, 8.952, 18.144], [0.951, 5.213, 21.989], [5.08, 10.464, 22.285], [3.464, 5.211, 19.681], [6.422, 0.291, 16.553], [2.562, 10.486, 19.196], [1.033, 8.969, 13.366], [3.665, 8.718, 21.802], [10.101, 10.431, 20.241], [2.382, 3.441, 19.532], [2.863, 2.647, 17.04], [7.135, 5.274, 19.329], [6.195, 8.715, 21.989], [5.084, 3.463, 22.282], [9.11, 5.251, 19.61], [2.277, 6.874, 19.726], [6.197, 1.712, 21.996], [4.137, 8.986, 14.45], [10.338, 6.964, 22.271], [3.476, 8.705, 19.579], [8.97, 6.967, 23.74], [6.527, 10.462, 23.807], [7.672, 8.716, 23.374], [8.923, 5.216, 21.787], [1.088, 6.943, 17.899], [1.272, 3.464, 23.809], [8.968, 10.467, 23.751], [3.669, 1.711, 21.802], [8.462, 10.495, 18.336], [9.212, 1.582, 19.543], [2.433, 5.249, 17.363], [7.674, 1.713, 23.378], [10.334, 10.467, 22.275], [3.717, 3.46, 23.758], [6.316, 7.048, 18.517], [2.546, 10.154, 13.749], [6.197, 5.215, 21.988], [6.528, 3.468, 23.803], [1.275, 6.962, 23.804], [4.853, 6.986, 20.062], [8.967, 3.466, 23.743], [6.399, 0.101, 18.614], [3.669, 5.21, 21.802], [6.268, 3.458, 18.625], [0.951, 1.715, 21.993], [6.529, 6.966, 23.802], [0.427, 3.439, 15.77], [0.553, 10.457, 16.986], [2.253, 10.286, 15.768], [10.319, 5.307, 14.724], [7.085, 8.713, 19.473], [1.087, 3.465, 17.726], [8.244, 7.215, 15.94], [8.133, 2.522, 15.06], [3.916, 4.132, 16.472], [7.219, 1.864, 19.52], [10.373, 2.221, 14.088], [8.23, 5.156, 15.55], [6.08, 3.656, 16.422], [5.855, 1.267, 10.688], [5.947, 8.879, 13.434], [2.731, 8.092, 17.635], [0.122, 8.762, 18.054], [8.235, 3.464, 17.669], [2.096, 1.734, 13.76], [9.693, 0.445, 15.383], [3.964, 9.193, 16.441], [8.43, 7.163, 17.995], [3.458, 4.031, 14.548]]}, "structure_after_r2SCAN": {"cell_angstrom": [10.5, 10.5, 29.0], "elements": "O O Si O Si O Si O O O O Si O Si O O Si O O O O O O Si O O O O Si O O O Si Si Si O O Si O O Si O Si O O Si Si O O Si O Si Si O Si Si O O O O O O O O O O O Si O O Si Si O O Hf Hf O O O Hf Hf O O O O Hf Hf O Hf O Hf Hf O O O O O O O Hf Hf O O O O O O O O O Hf Hf O O O Hf Hf O O Hf O Hf O O O O Hf O Hf Hf O Hf Hf O O O O O Hf O Hf O O O In O In O Zr Zr O Zr O Zr O O O In O O O O O In O O", "tags": "0000110011101101010100000011000010000101101100111010111101000110010010101112212211121221222121112122111121111221121212222122211122211222121212211111111111111111111111", "positions_angstrom": [[2.664, 7.051, 7.408], [5.564, 3.476, 7.879], [6.219, 0.589, 6.909], [2.446, 10.055, 8.819], [5.157, 1.131, 12.088], [8.242, 0.512, 10.405], [6.163, 3.412, 6.378], [1.375, 8.033, 5.375], [9.288, 7.307, 13.86], [6.951, 6.867, 10.004], [0.288, 6.855, 11.951], [8.824, 4.387, 7.197], [5.459, 7.908, 11.818], [7.677, 3.791, 15.933], [7.292, 1.156, 8.021], [1.566, 5.456, 10.197], [5.41, 6.345, 5.885], [4.308, 7.301, 9.614], [6.736, 7.254, 5.576], [0.177, 10.299, 10.041], [0.376, 8.959, 7.626], [8.032, 5.595, 7.876], [9.531, 3.603, 8.437], [0.558, 3.048, 8.459], [3.46, 4.846, 8.457], [6.916, 9.828, 6.174], [6.335, 0.546, 13.145], [7.513, 9.014, 14.701], [0.179, 8.973, 6.028], [4.008, 6.889, 5.191], [3.392, 2.081, 8.479], [5.607, 4.732, 5.561], [2.246, 4.032, 10.62], [7.649, 8.38, 6.367], [3.836, 6.4, 8.335], [9.908, 4.815, 6.056], [5.872, 1.86, 5.912], [9.558, 10.53, 11.19], [5.21, 6.528, 7.484], [1.344, 7.986, 9.851], [3.112, 3.072, 13.246], [7.77, 8.082, 7.977], [5.715, 7.926, 10.242], [9.614, 6.682, 9.583], [9.162, 8.438, 5.729], [3.307, 0.58, 7.857], [8.133, 6.812, 8.917], [9.958, 1.073, 12.351], [2.208, 3.922, 12.213], [0.934, 4.253, 5.95], [3.909, 0.09, 12.162], [4.21, 3.451, 8.743], [6.856, 0.452, 9.619], [6.322, 7.125, 16.31], [1.034, 9.347, 9.056], [10.182, 8.119, 12.79], [0.987, 2.714, 5.329], [3.835, 3.612, 10.353], [1.383, 4.032, 7.48], [1.86, 5.415, 5.317], [4.829, 0.07, 7.605], [1.225, 2.965, 9.917], [6.2, 9.43, 9.703], [2.594, 0.757, 6.402], [7.766, 3.491, 6.397], [4.98, 1.87, 18.07], [0.278, 0.039, 5.522], [2.464, 6.873, 5.788], [4.882, 10.587, 19.986], [0.528, 1.597, 7.71], [0.547, 6.695, 10.367], [1.073, 1.298, 6.181], [4.547, 2.493, 12.736], [4.86, 3.606, 19.997], [7.611, 0.564, 14.945], [2.364, 8.808, 23.179], [0.894, 8.811, 21.785], [9.98, 3.956, 13.078], [8.864, 8.819, 21.578], [2.366, 1.806, 23.178], [9.054, 8.882, 19.301], [0.176, 1.787, 17.923], [0.052, 5.244, 18.085], [1.218, 10.559, 23.599], [9.226, 9.077, 11.881], [2.365, 5.304, 23.176], [10.282, 3.557, 22.063], [0.073, 6.806, 15.932], [7.619, 5.31, 23.163], [3.663, 7.057, 23.548], [5.028, 7.059, 22.073], [3.523, 1.763, 19.432], [3.662, 10.557, 23.554], [9.963, 7.097, 19.925], [9.844, 3.548, 19.918], [4.83, 5.197, 17.982], [8.865, 1.809, 21.581], [5.005, 9.037, 17.946], [0.897, 5.307, 21.78], [5.026, 10.558, 22.075], [3.41, 5.305, 19.483], [6.335, 0.404, 16.359], [2.55, 10.577, 18.916], [0.973, 9.022, 13.241], [3.61, 8.812, 21.593], [10.056, 10.527, 20.024], [2.344, 3.532, 19.333], [2.838, 2.751, 16.843], [7.091, 5.344, 19.15], [6.14, 8.81, 21.779], [5.029, 3.558, 22.072], [9.068, 5.358, 19.404], [2.232, 6.965, 19.541], [6.142, 1.807, 21.786], [4.06, 9.125, 14.356], [10.284, 7.059, 22.061], [3.431, 8.771, 19.382], [8.915, 7.062, 23.531], [6.472, 10.556, 23.597], [7.617, 8.81, 23.164], [8.868, 5.31, 21.578], [1.047, 7.022, 17.686], [1.218, 3.559, 23.599], [8.914, 10.561, 23.541], [3.614, 1.805, 21.592], [8.418, 10.587, 18.127], [9.163, 1.692, 19.35], [2.41, 5.354, 17.193], [7.62, 1.807, 23.168], [10.28, 10.561, 22.066], [3.662, 3.554, 23.548], [6.277, 7.109, 18.31], [2.482, 10.232, 13.588], [6.142, 5.31, 21.778], [6.473, 3.562, 23.594], [1.221, 7.056, 23.594], [4.806, 7.088, 19.855], [8.913, 3.56, 23.534], [6.356, 0.187, 18.416], [3.614, 5.304, 21.592], [6.237, 3.546, 18.435], [0.896, 1.81, 21.784], [6.474, 7.06, 23.592], [0.407, 3.548, 15.567], [0.47, 10.564, 16.84], [2.145, 10.44, 15.592], [10.276, 5.385, 14.469], [7.047, 8.791, 19.258], [1.061, 3.568, 17.519], [8.239, 7.281, 15.778], [8.08, 2.617, 14.864], [3.896, 4.247, 16.296], [7.171, 1.947, 19.318], [10.328, 2.305, 13.95], [8.215, 5.23, 15.357], [6.05, 3.766, 16.243], [5.798, 1.324, 10.574], [5.888, 8.92, 13.418], [2.692, 8.175, 17.441], [0.038, 8.826, 17.821], [8.206, 3.54, 17.47], [2.072, 1.814, 13.625], [9.631, 0.562, 15.242], [3.839, 9.469, 16.344], [8.394, 7.184, 17.839], [3.454, 4.14, 14.389]]}, "run_times": ["melt and quench of 2 cells with the learned potential PET-MAD, 64 runs (166 atoms): 2,356 to 4,833 s each on 4 vCPUs (AMD EPYC, Intel Xeon).", "r²SCAN relaxation, 128 runs (166 atoms): 92 to 1,070 s each on 16 vCPUs (AMD EPYC, Intel Xeon).", "HSE06 single point, 4 runs (166 atoms): 469 to 972 s each on 16 vCPUs (AMD EPYC, Intel Xeon)."]}